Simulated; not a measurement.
{"film": "amorphous In–Ga oxide (In:Ga = 2:1)", "defect": "an oxygen vacancy", "method": "Plane-wave PAW DFT in VASP 6.6.1, with the potentials In_d, Ga_d_GW, Zn, O and H, at 450 eV, in a periodic amorphous cell of about 72 metal atoms, made self-consistent at the one k-point (¼, ¼, ¼). Each run begins with a rough one in PBEsol, which in a charged cell gives a BRMIX warning, as it starts from neutral atoms. Every run is a single point at a structure that r²SCAN relaxed in our DFT code, in a cell that a learned potential had quenched. A defect's structure is a minimum from a search about one site. It needn't be the lowest there, nor its charge the stable one. The cell has one defect for about 100 O, and a uniform background cancels any charge. Its O are matched to the perfect film's by the least movement, which also names any vacant site, and a distance from the defect is from the nearest of that site and its H. The O K edge is the absorption of X-rays by one O's 1s electron, in the dipole approximation, as the mean of three polarisations. The cell is made self-consistent, without spin, with a whole 1s electron or half of one taken from that O and from the cell, in the meta-GGA r²SCAN or LAK. With that density held, the empty levels are found at four special k-points. A line's energy is its level, plus the cost in total energy of the whole hole in the same functional, plus one constant for each method, which puts crystalline ZnO's highest peak at 537.6 eV, the median of seven published spectra, which span 1.1 eV. Lines are Gaussians, 1 eV wide at half height, and there are no vibrations or excitations of a second electron. Everything is for 528 to 548 eV. The edge is where the cross-section first reaches 0.25 Mb, the mean energy is weighted by it, and a peak is a maximum that stands out by 3% of the highest. An initial-state shift is the depth of r²SCAN's 1s level with no hole, less the mean in the perfect cell. For that, the levels of the half of the atoms that lie furthest from the defect are aligned with the perfect cell's. The O is the hydroxyl's, or at a vacancy the one within 4 Å whose level the vacancy changes most, up or down. It's compared with the O at the same site of the perfect film. A film's spectrum would be the mean over all its O. The initial-state shifts aren't corrected for the charged defect's periodic images or background. In, Ga and Zn count as bonded to O within 2.65, 2.35 and 2.5 Å, and to H within 2.45, 2.2 and 2.25, and H to O within 1.3.", "film's_making": "The film is modelled by 8 cubic, periodic and stoichiometric cells of 180 atoms, with no surface and no hydrogen of their own. A learned potential cooled each from a melt, at 10 K/ps from 1,900 to 700 K, at no pressure. r²SCAN relaxed the cells to zero pressure, though a cube keeps a shear stress of about 1 GPa, and aged them: it put a vacancy (neutral, and +2) or a proton at each O, or a hydride beside each metal atom, relaxed, undid that and relaxed again, and kept any form that was over 0.04 eV lower with no O–O or metal–metal bond. A wider search can still find lower ones. A sputtered or ALD film isn't made so, and its structure may differ.", "known_errors": "At three sites in r²SCAN with a whole hole, a 3×3×3 mesh in place of the four k-points changed the cross-section by 1% on average, and moved the edge and peaks by at most 0.1 eV, though a faint peak can come or go. No larger cell was tried, and no second code has repeated a spectrum.", "lab_check": "Six measured peaks of crystalline β-Ga₂O₃, In₂O₃ and Mg(OH)₂ were compared with our nearest ones. On the scale that we had fixed beforehand, from the highest peaks of ZnO and MgO, r²SCAN's with a whole hole were 1.0 eV off on average, or 30% of the peaks' spacing, which misses our bar of 15%. That matched different peaks of MgO, so after seeing the spectra we set the scale here on ZnO alone. On it the miss is 0.5 eV (15%) with a whole hole in either functional, which is no fresh test. Half a hole does as well on the oxides, but gives no separate first peak in the hydroxide. The heights weren't checked, and we found no measured spectrum of a film like these or of a defect.", "series": "O K edges: oxygen vacancies in amorphous In–Ga oxide (In:Ga = 2:1)", "cell": {"name": "cell 1, site 125", "atoms_with_no_defect": "In48 Ga24 O108", "side_Å": 13.25, "film's_density_g/cm³": 6.44}, "charge": "+2", "metals_about_the_vacant_site_in_the_perfect_film": "InGa2", "atoms_within_4_Å_of_the_defect_or_described_below,_by_their_numbers_in_this_cell,_xyz_in_Å": "the vacant site: 0.00 0.00 0.00; O 168: 1.00 -0.27 -1.76; Ga 67: 0.81 0.79 2.03; Ga 54: -0.02 -1.86 -1.46; In 45: -0.72 1.10 -2.05; O 123: -1.50 -0.90 -2.03; O 98: 0.73 -2.60 0.03; O 178: -0.54 2.61 -0.64; O 162: 2.19 -0.36 1.61; O 145: -0.77 1.97 1.82; Ga 66: -2.09 2.26 0.48; Ga 57: 2.31 -2.00 0.71; O 173: -2.72 1.25 -0.99; In 21: -3.40 -0.66 -0.25; Ga 62: 2.50 0.65 -2.33; O 93: 0.05 0.14 3.59; O 114: 2.59 2.21 -1.33; O 141: -3.15 0.82 1.65; O 118: -2.64 -2.56 -0.03; O 74: 1.82 2.25 2.36", "about_this_form": ["This form is a minimum in r²SCAN, but not in HSE06. Relaxing it in HSE06 in our DFT code led to another structure, with a move of 0.7 Å. All values here, HSE06's included, are at r²SCAN's structure.", "The perfect film here is a lower form of the cell, to which the search for this defect led.", "The film doesn't go back once this defect is undone, so its changes include a lasting rearrangement."], "O": "atom 145", "is": "the most changed O within 4 Å", "neighbours_(and_how_many_O_each_metal_has)": "Ga at 1.90 Å (5 O), Ga at 1.99 Å (4 O), In at 2.13 Å (6 O), In at 2.43 Å (6 O)", "from_the_defect_Å": 2.79, "in_the_perfect_film": "Ga at 1.80 Å (4 O), In at 2.05 Å (6 O), In at 2.11 Å (6 O)", "moved_from_there_Å": 0.68, "initial-state_shift_in_r²SCAN_eV": 0.66, "of_which_the_change_from_the_perfect_film_eV": 0.98, "absorption_in_the_perfect_film": {"cross-section_in_Mb_at_every_0.5_eV_from_528_eV": {"r²SCAN, whole hole": "0.00 0.00 0.00 0.00 0.00 0.01 0.06 0.16 0.31 0.44 0.55 0.75 0.99 0.96 0.68 0.48 0.42 0.48 0.56 0.65 0.69 0.71 0.79 0.92 0.94 0.89 0.79 0.64 0.51 0.43 0.38 0.33 0.29 0.25 0.23 0.24 0.28 0.32 0.34 0.35 0.37", "r²SCAN, half a hole": "0.00 0.00 0.00 0.00 0.02 0.05 0.12 0.21 0.31 0.39 0.48 0.69 0.97 1.01 0.78 0.59 0.51 0.53 0.60 0.66 0.67 0.72 0.89 1.04 1.09 1.11 1.02 0.87 0.73 0.62 0.52 0.44 0.36 0.30 0.29 0.31 0.34 0.37 0.37 0.38 0.43", "LAK, whole hole": "0.00 0.00 0.00 0.00 0.00 0.02 0.07 0.18 0.31 0.44 0.54 0.73 0.95 0.93 0.68 0.47 0.41 0.47 0.55 0.64 0.68 0.69 0.76 0.87 0.89 0.84 0.75 0.61 0.50 0.43 0.38 0.33 0.28 0.25 0.23 0.24 0.29 0.32 0.33 0.34 0.37"}, "peaks_in_eV_(and_Mb)": {"r²SCAN, whole hole": "534.2 (1.02), 539.8 (0.94)", "r²SCAN, half a hole": "534.3 (1.04), 540.3 (1.11)", "LAK, whole hole": "534.2 (0.98), 539.8 (0.90)"}, "edge_eV": {"r²SCAN, whole hole": 531.81, "r²SCAN, half a hole": 531.7, "LAK, whole hole": 531.77}, "mean_energy_eV": {"r²SCAN, whole hole": 538.78, "r²SCAN, half a hole": 539.06, "LAK, whole hole": 538.77}}, "absorption_with_the_defect": {"cross-section_in_Mb_at_every_0.5_eV_from_528_eV": {"r²SCAN, whole hole": "0.00 0.00 0.00 0.00 0.00 0.02 0.08 0.28 0.63 0.80 0.78 0.72 0.75 0.84 0.74 0.51 0.39 0.38 0.45 0.54 0.59 0.58 0.59 0.68 0.81 0.89 0.84 0.71 0.58 0.49 0.43 0.39 0.36 0.38 0.40 0.40 0.38 0.40 0.42 0.39 0.37", "r²SCAN, half a hole": "0.00 0.00 0.00 0.00 0.00 0.03 0.11 0.35 0.67 0.85 0.83 0.80 0.89 0.93 0.79 0.58 0.49 0.49 0.54 0.58 0.58 0.59 0.65 0.75 0.86 1.00 1.04 0.90 0.75 0.64 0.54 0.46 0.46 0.49 0.49 0.46 0.46 0.47 0.44 0.43 0.44", "LAK, whole hole": "0.00 0.00 0.00 0.00 0.01 0.05 0.16 0.38 0.65 0.71 0.69 0.66 0.71 0.81 0.72 0.51 0.39 0.37 0.43 0.51 0.55 0.56 0.58 0.65 0.75 0.83 0.80 0.68 0.55 0.48 0.43 0.39 0.36 0.37 0.40 0.40 0.38 0.40 0.41 0.38 0.37"}, "peaks_in_eV_(and_Mb)": {"r²SCAN, whole hole": "532.6 (0.81), 534.5 (0.84), 540.5 (0.89), 546.9 (0.42)", "r²SCAN, half a hole": "532.7 (0.86), 534.4 (0.93), 540.8 (1.05), 544.7 (0.50)", "LAK, whole hole": "532.4 (0.71), 534.6 (0.81), 540.6 (0.83), 546.9 (0.41)"}, "edge_eV": {"r²SCAN, whole hole": 531.44, "r²SCAN, half a hole": 531.33, "LAK, whole hole": 531.24}, "mean_energy_eV": {"r²SCAN, whole hole": 538.88, "r²SCAN, half a hole": 539.0, "LAK, whole hole": 538.85}}, "change_from_the_perfect_film_eV": {"edge": {"r²SCAN, whole hole": -0.37, "r²SCAN, half a hole": -0.37, "LAK, whole hole": -0.53}, "mean energy": {"r²SCAN, whole hole": 0.1, "r²SCAN, half a hole": -0.06, "LAK, whole hole": 0.08}}, "run_times": ["r²SCAN ground state, with core levels and field gradients, in VASP, 2 runs (179 to 180 atoms): 625 to 1,116 s each on 16 vCPUs (AMD EPYC).", "r²SCAN single point with a core hole, and its absorption at that density, in VASP, 2 runs (179 to 180 atoms): 1,859 to 2,793 s each on 16 vCPUs (AMD EPYC).", "r²SCAN single point with half a core hole, and its absorption at that density, in VASP, 2 runs (179 to 180 atoms): 2,449 to 2,800 s each on 16 vCPUs (AMD EPYC, Intel Xeon).", "LAK single point with a core hole, and its absorption at that density, in VASP, 2 runs (179 to 180 atoms): 2,549 to 2,946 s each on 16 vCPUs (AMD EPYC, Intel Xeon).", "LAK ground state, with core levels and field gradients, in VASP, 2 runs (179 to 180 atoms): 795 to 1,140 s each on 16 vCPUs (AMD EPYC, Intel Xeon)."]}